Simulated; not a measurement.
{"formula": "V2W4Mo", "space_group": "P1", "property": "Bader charges", "method": {"name": "r²SCAN, with Bader's analysis of the density", "program": "our DFT code", "known_error": "In our tests on over 100 crystals, our DFT code's and VASP's mean charges of an element differed by 0.01 e in the median, and by about 0.3 e at most, in perchlorates, where our DFT code's match a calculation with all the electrons."}, "notes": ["Sites are numbered by element in the order of the structure's list, and are given only where an element's atoms differ by 0.05 e or more.", "A Bader charge is not an oxidation state: in a salt it's usually smaller, and in an alloy it also counts how the atoms share the space.", "Our own script averages the atoms' charges, and gives any maximum of the density on a bond between two like atoms of a non-metal or metalloid to those atoms.", "Electrons between the atoms, as in an electride, count as an atom's unless the density has a maximum there.", "The values leave out spin–orbit coupling."], "values": {"mean_charges_e": {"V": 0.76, "W": -0.35, "Mo": -0.11}, "charges_of_unlike_sites_e": {"V1": 0.76, "V2": 0.81, "V3": 0.75, "V4": 0.72, "W1": -0.34, "W2": -0.38, "W3": -0.26, "W4": -0.31, "W5": -0.39, "W6": -0.39, "W7": -0.37, "W8": -0.4, "Mo1": -0.06, "Mo2": -0.16}, "mean_basin_volumes_Å3": {"V": 10.5, "W": 17.2, "Mo": 15.6}}, "structure": {"cell": {"a": 5.166, "b": 6.775, "c": 6.79, "alpha": 99.13, "beta": 101.93, "gamma": 110.26}, "sites": [["V", "1a", 0, 0, 0], ["V", "1a", 0.0016, 0.5026, 0.4992], ["V", "1a", 0.2852, 0.857, 0.2831], ["V", "1a", 0.4273, 0.7871, 0.9281], ["W", "1a", 0.144, 0.4321, 0.1437], ["W", "1a", 0.1441, 0.9267, 0.6428], ["W", "1a", 0.2849, 0.3604, 0.786], ["W", "1a", 0.4272, 0.2846, 0.4267], ["W", "1a", 0.5682, 0.715, 0.5719], ["W", "1a", 0.5687, 0.2107, 0.0711], ["W", "1a", 0.7181, 0.6474, 0.2139], ["W", "1a", 0.8618, 0.5771, 0.8569], ["Mo", "1a", 0.7152, 0.1426, 0.7139], ["Mo", "1a", 0.8562, 0.0717, 0.3542]], "relaxed_in": "r²SCAN", "starting_structure": "a calculated one from the Alexandria database"}, "ground_state": {"method": "r²SCAN", "program": "our DFT code", "energy_above_hull_meV_per_atom": 14, "magnetic_order": "none"}, "run_times": {"this_property": ["Our DFT code, r²SCAN single point with Bader charges (14 atoms, 480 k-points): 90 s on 16 vCPUs (AMD EPYC)."]}}